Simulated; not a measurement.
{"formula": "Y3ScTe6", "space_group": "R-3", "property": "effective masses", "method": {"name": "r²SCAN+rVV10 without spin–orbit coupling or phonons, as the bare bands' conductivity masses, averaged over each edge's carriers at 300 K", "program": "The DFT code and BoltzTraP2 26.3.1", "known_error": "In our tests against HSE06 with spin–orbit coupling, r²SCAN's mean masses were 8% off for the electrons of 12 semiconductors and 13% off for the holes of nine, which were mostly too light."}, "notes": ["A carrier's mass is the harmonic mean over directions.", "The distance to the next band is the least at one k-point, among the states within 0.1 eV of the edge.", "Spin–orbit coupling on its heavy atoms can change the masses markedly.", "Spin–orbit coupling splits a degenerate valence top, and can make the holes' density-of-states mass lighter.", "Coordinates of k are in the reciprocal axes of the conventional cell.", "The remaining notes are on the crystal's structure and ground state.", "The gap in r²SCAN+rVV10 is typically 20 to 30% too narrow, by our tests.", "With spin–orbit coupling a gap in r²SCAN+rVV10 is usually too narrow, so it needn't be nearer the real one than the gap without."], "caution": "The crystal's structure or ground state is in some doubt; see the notes after the results.", "values": {"electron_mass_mₑ": 2.0, "electron_masses_by_direction_mₑ": {"in the ab plane": 2.7, "along c": 1.4}, "electron_density_of_states_mass_mₑ": 6.1, "effective_density_of_conduction_states_at_300_K_per_cm3": 3.8e+20, "conduction_bottom_at": "near k = (0.39, −0.17, 0.15)", "distance_to_the_next_conduction_band_eV": 0.0, "hole_mass_mₑ": 0.67, "hole_masses_by_direction_mₑ": {"in the ab plane": 0.66, "along c": 0.7}, "hole_density_of_states_mass_mₑ": 1.2, "effective_density_of_valence_states_at_300_K_per_cm3": 3.1e+19, "valence_top_at": "Γ", "distance_to_the_next_valence_band_eV": 0.0}, "structure": {"cell": {"a": 12.541, "c": 15.215}, "sites": [["Y", "18f", 0.0574, 0.275, 0.2001], ["Sc", "3a", 0, 0, 0], ["Sc", "3b", 0, 0, 0.5], ["Te", "18f", 0.0136, 0.2007, 0.3939], ["Te", "18f", 0.0343, 0.1948, 0.8826]], "relaxed_in": "r²SCAN+rVV10", "starting_structure": "a calculated one from the Alexandria database"}, "ground_state": {"method": "r²SCAN+rVV10", "program": "dft", "energy_above_hull_meV_per_atom": 84, "magnetic_order": "none"}, "notes_on_the_results": {"notes": ["The conduction band comes within 0.02 eV of its bottom at Γ too.", "Two bands meet at the valence top, to within 5 meV.", "The remaining notes are on the crystal's structure and ground state.", "The ground state's band edges weren't searched for again with spin–orbit coupling, so its gap with that may be too wide."]}, "run_times": {"this_property": ["r²SCAN+rVV10 single point with band energies, 6 runs (20 atoms, 3×3×3 k-mesh): from 11 s (bands at 15 k-points) to 96 s (bands at 320 k-points) on 16 vCPUs (AMD EPYC), summing to 5.7 min.", "r²SCAN+rVV10 single point with band energies (20 atoms, 3×3×3 k-mesh, bands at 1 k-point): 17 s on 4 vCPUs (AMD EPYC).", "BoltzTraP2, band interpolation and Boltzmann transport (20 atoms, 10 bands, 610 irreducible k-points): 15 s on 4 vCPUs (AMD EPYC).", "Together these used 94 vCPU-minutes."]}}